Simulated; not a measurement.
{"material": "amorphous SiO₂/largely crystalline HfO₂ with an oxide layer of 50% Ga and 50% Y", "family": "dipole layers between amorphous silica and largely crystalline hafnia", "design": {"dopant": "Ga", "codopant": "Y", "share": 50}, "added_cations_1e14_per_cm2": {"Ga": 3.63, "Y": 3.63}, "method": "Learned potentials made this structure. NEP89 quenched the two films, and PET-MAD relaxed them, and then, with every mass set to 25 u, melted the middle of the stack at 5000 K, held it at 3200 K for 4.5 ps, cooled it to 1400 K in 9 ps and then to 100 K, and relaxed it. r²SCAN at 500 eV (PAW, Γ point, dipole correction) then relaxed it for up to 12 steps, towards 0.12 eV/Å. Atoms tagged 0 stayed where the potentials put them, and those tagged 2 moved as one body. The undoped stacks' and crystalline oxides' values were calculated beforehand in the DFT code, with the same PAW files. A threshold shift is the vacuum step of a blank, which is the same stack with a layer of HfO₂, less this stack's.", "check_against_measurements": "This method missed its check: for six elements, differences between mean shifts were 0.32 V off, where 0.25 was allowed and predicting no change gives 0.44. That supports a large change's direction, and not its size. The other quantities are unchecked. No measured shift was compared for Ga. Measured with Y alone, in other stacks: −0.14 V for 0.1 nm of its oxide, and −0.22 V for 0.7 nm (Zheng et al., IEEE Transactions on Electron Devices, 2022).", "limits": "There is no silicon channel, gate metal or fixed charge, and the layer was put at the interface by hand. The potentials have no explicit long-range electrostatics. PET-MAD's energies favour large dipoles more than r²SCAN's do, so it probably exaggerates differences between layers. The slab's free faces can set its gap. The melt's height is fixed by an assumed volume for each oxide, which the added thickness mostly repeats.", "note": "This is one small glass. Its step scatters from glass to glass by 0.6 to 1.2 V, depending on the layer, so only the mean of many is a prediction. A state's shares are as the DFT code divides it among the atoms, and another division would give other shares.", "zero_of_the_shifts": "The blank only adds HfO₂ to HfO₂, which should shift nothing, yet its vacuum step lies 0.26 ± 0.05 V from that of the stack with no layer, for an unknown cause. So the zero of these shifts is unsure by about that much, and those from the blank were mostly more negative than the measured ones. This layer's mean shift is negative from the blank and positive from the stack with no layer, so the calculation doesn't show which way it moves a threshold.", "threshold_shift_of_all_cells_V": {"mean": -0.249, "standard_error": 0.071, "cells": 126, "mean_from_the_stack_with_no_layer": 0.009}, "r2SCAN": {"vacuum_step_hafnia_less_silica_eV": -2.052, "slab_gap_eV": 3.829, "highest_filled_state_shares": {"O": 0.95, "Si": 0.03, "Hf": 0.0, "Ga": 0.01, "Y": 0.01}, "lowest_empty_state_shares": {"O": 0.4, "Si": 0.0, "Hf": 0.6, "Ga": 0.0, "Y": 0.0}, "threshold_shift_V": 1.076, "largest_force_left_eV_per_angstrom": 0.115, "dopants": {"Ga": {"effective_coordination_number": 3.83, "oxygen_bond_angstrom": 1.845, "share_of_its_oxygens_on_Si": 0.85, "share_of_its_oxygens_on_Hf": 0.08}, "Y": {"effective_coordination_number": 5.37, "oxygen_bond_angstrom": 2.291, "share_of_its_oxygens_on_Si": 0.45, "share_of_its_oxygens_on_Hf": 0.55}}, "Si_O_Si_bridges": 38, "oxygens_on_one_Si": 20, "O_O_bonds": 0}, "structure_from_the_learned_potentials": {"cell_angstrom": [10.5, 10.5, 29.0], "elements": "O O O O O O Si O Si Si Si O O O O O Si Si Si O O O O O O Si Si Si O O O Si O O O O Si O O O O Si O O O O Si Si O O Si Si O O Si O O O O O Si Si Si Si O O O Si O O O Si O O Hf O O Hf O Hf O O O Hf O Hf O O O O Hf O Hf Hf Hf Hf O O O O O O Hf O O O Hf O Hf O O O O Hf O O Hf Hf O O O Hf O O Hf O Hf O O O Hf Hf O O O Hf Hf O O O O Hf O O O O O O Ga Y O Ga Y Ga O O O O O Y O Ga Y O", "tags": "10111001101101000101001001100010000101111001000010001111001111100101010121112212222122111221211121121122211112112222121221122112211122122111222111111111111111111111", "positions_angstrom": [[8.313, 2.533, 10.128], [5.072, 6.774, 6.58], [2.754, 8.552, 11.006], [7.319, 0.407, 14.263], [6.427, 2.041, 12.515], [7.881, 7.636, 6.243], [1.552, 8.604, 6.586], [5.412, 8.951, 10.499], [3.99, 4.735, 9.835], [4.148, 9.952, 6.418], [7.874, 1.305, 12.968], [5.376, 3.949, 10.155], [2.979, 3.093, 6.488], [1.277, 2.513, 17.712], [3.766, 5.393, 8.31], [9.77, 1.144, 8.675], [4.413, 2.364, 6.719], [5.748, 8.509, 16.967], [8.202, 1.289, 9.079], [2.499, 4.615, 12.696], [1.189, 4.68, 8.069], [5.832, 3.13, 6.411], [3.744, 0.451, 10.431], [2.469, 7.542, 7.45], [9.342, 5.638, 5.522], [1.854, 3.478, 11.669], [1.599, 1.545, 13.864], [9.357, 4.074, 5.969], [6.7, 7.83, 8.435], [0.802, 9.751, 7.449], [1.015, 6.823, 9.9], [0.252, 5.694, 8.93], [4.373, 0.968, 5.871], [9.897, 6.681, 7.93], [2.63, 5.498, 5.987], [7.917, 8.13, 10.785], [3.447, 0.871, 8.872], [0.229, 3.468, 11.464], [0.652, 9.664, 9.906], [8.084, 4.399, 11.78], [0.973, 2.817, 14.667], [7.42, 2.819, 6.691], [1.883, 1.278, 8.689], [5.297, 4.76, 13.06], [0.444, 3.66, 5.881], [4.423, 2.023, 8.307], [1.805, 4.212, 6.613], [0.62, 0.262, 8.688], [7.219, 8.628, 16.279], [3.784, 10.035, 8.011], [9.432, 7.019, 6.39], [6.34, 7.835, 6.857], [4.26, 9.689, 12.843], [9.654, 4.872, 9.73], [6.878, 8.841, 9.762], [2.705, 3.747, 10.283], [8.34, 2.939, 5.283], [7.462, 1.465, 7.624], [4.646, 8.752, 15.783], [8.478, 0.292, 11.871], [3.853, 5.553, 12.563], [1.2, 8.293, 10.602], [5.498, 4.18, 14.74], [3.541, 6.37, 7.035], [8.438, 3.956, 7.367], [7.451, 10.364, 9.453], [2.795, 9.296, 5.713], [9.221, 3.778, 10.826], [5.598, 9.187, 6.293], [2.801, 0.965, 14.84], [0.24, 7.899, 5.846], [4.066, 9.528, 11.192], [7.676, 3.101, 21.699], [3.099, 0.073, 17.768], [9.723, 8.358, 18.129], [5.697, 7.075, 17.833], [7.676, 10.102, 21.7], [3.838, 1.348, 22.196], [10.175, 8.845, 16.217], [1.172, 6.597, 23.291], [7.72, 1.35, 23.656], [10.204, 6.599, 21.897], [10.203, 3.098, 21.899], [7.58, 3.144, 19.62], [2.467, 4.847, 23.667], [1.172, 3.097, 23.292], [1.046, 1.427, 19.916], [0.645, 9.907, 18.424], [8.799, 1.387, 20.05], [7.719, 4.849, 23.654], [6.427, 3.096, 23.286], [3.017, 8.328, 19.921], [9.09, 4.848, 22.184], [2.35, 3.014, 19.496], [4.752, 5.186, 17.867], [7.23, 10.024, 19.609], [0.026, 1.347, 23.712], [0.572, 6.967, 18.654], [8.967, 2.328, 13.487], [5.28, 1.346, 23.717], [7.021, 3.814, 15.033], [5.706, 9.742, 18.09], [1.173, 10.096, 23.292], [0.026, 4.848, 23.713], [2.426, 6.601, 21.71], [3.872, 3.175, 17.911], [10.035, 5.095, 18.311], [6.349, 1.52, 19.294], [4.8, 1.184, 17.959], [10.202, 10.097, 21.901], [4.296, 3.091, 14.66], [3.634, 1.326, 20.019], [4.95, 10.097, 21.904], [6.426, 6.596, 23.285], [2.467, 1.35, 23.669], [5.279, 8.346, 23.717], [2.298, 6.428, 19.56], [9.09, 1.348, 22.184], [2.921, 5.866, 17.719], [2.425, 3.102, 21.709], [7.677, 6.601, 21.699], [7.273, 6.669, 19.599], [8.843, 8.402, 20.012], [2.467, 8.35, 23.666], [3.839, 8.347, 22.195], [6.337, 8.313, 20.094], [8.531, 9.927, 15.607], [5.28, 4.847, 23.717], [7.719, 8.349, 23.654], [0.582, 0.276, 13.891], [2.293, 10.241, 19.606], [10.078, 1.342, 18.41], [0.025, 8.346, 23.714], [4.951, 3.097, 21.904], [1.062, 4.625, 19.566], [6.427, 10.096, 23.286], [9.09, 8.347, 22.184], [8.759, 4.897, 20.075], [5.625, 1.3, 16.286], [8.539, 10.146, 18.045], [4.951, 6.596, 21.902], [3.838, 4.847, 22.196], [2.425, 10.103, 21.71], [6.353, 4.771, 19.153], [4.881, 5.157, 15.898], [0.122, 4.704, 16.468], [3.644, 4.875, 20.029], [3.995, 5.914, 10.988], [3.738, 8.419, 14.209], [2.235, 3.79, 16.129], [9.139, 8.83, 13.875], [8.824, 9.029, 12.035], [5.026, 1.086, 14.274], [0.506, 8.918, 13.713], [3.766, 6.778, 13.536], [2.149, 2.035, 12.402], [8.941, 3.172, 18.085], [9.725, 1.078, 16.316], [0.24, 8.315, 11.962], [9.21, 3.16, 15.389], [1.974, 8.59, 14.735], [6.393, 3.736, 11.673], [1.522, 10.228, 16.222], [8.59, 6.6, 18.029]]}, "structure_after_r2SCAN": {"cell_angstrom": [10.5, 10.5, 29.0], "elements": "O O O O O O Si O Si Si Si O O O O O Si Si Si O O O O O O Si Si Si O O O Si O O O O Si O O O O Si O O O O Si Si O O Si Si O O Si O O O O O Si Si Si Si O O O Si O O O Si O O Hf O O Hf O Hf O O O Hf O Hf O O O O Hf O Hf Hf Hf Hf O O O O O O Hf O O O Hf O Hf O O O O Hf O O Hf Hf O O O Hf O O Hf O Hf O O O Hf Hf O O O Hf Hf O O O O Hf O O O O O O Ga Y O Ga Y Ga O O O O O Y O Ga Y O", "tags": "10111001101101000101001001100010000101111001000010001111001111100101010121112212222122111221211121121122211112112222121221122112211122122111222111111111111111111111", "positions_angstrom": [[8.298, 2.552, 10.111], [5.072, 6.774, 6.58], [2.734, 8.537, 10.959], [7.233, 0.448, 14.032], [6.365, 2.055, 12.292], [7.881, 7.636, 6.243], [1.552, 8.604, 6.586], [5.392, 8.936, 10.467], [3.987, 4.748, 9.798], [4.148, 9.952, 6.418], [7.809, 1.319, 12.737], [5.39, 3.999, 10.062], [2.979, 3.093, 6.488], [1.162, 2.54, 17.404], [3.766, 5.393, 8.31], [9.77, 1.144, 8.675], [4.413, 2.364, 6.719], [5.617, 8.536, 16.78], [8.202, 1.289, 9.079], [2.473, 4.591, 12.639], [1.189, 4.68, 8.069], [5.832, 3.13, 6.411], [3.744, 0.451, 10.421], [2.469, 7.542, 7.45], [9.342, 5.638, 5.522], [1.835, 3.486, 11.573], [1.513, 1.508, 13.637], [9.357, 4.074, 5.969], [6.7, 7.83, 8.435], [0.802, 9.751, 7.449], [1.027, 6.808, 9.886], [0.252, 5.694, 8.93], [4.373, 0.968, 5.871], [9.897, 6.681, 7.93], [2.63, 5.498, 5.987], [7.891, 8.095, 10.707], [3.447, 0.871, 8.872], [0.216, 3.512, 11.414], [0.626, 9.662, 9.903], [8.06, 4.487, 11.714], [0.882, 2.793, 14.412], [7.42, 2.819, 6.691], [1.883, 1.278, 8.689], [5.276, 4.792, 12.93], [0.444, 3.66, 5.881], [4.423, 2.023, 8.307], [1.805, 4.212, 6.613], [0.62, 0.262, 8.688], [7.076, 8.655, 16.074], [3.784, 10.035, 8.011], [9.432, 7.019, 6.39], [6.34, 7.835, 6.857], [4.222, 9.674, 12.774], [9.632, 4.879, 9.691], [6.853, 8.846, 9.726], [2.711, 3.754, 10.218], [8.34, 2.939, 5.283], [7.462, 1.465, 7.624], [4.481, 8.751, 15.659], [8.463, 0.285, 11.695], [3.809, 5.554, 12.488], [1.176, 8.281, 10.579], [5.458, 4.187, 14.564], [3.541, 6.37, 7.035], [8.438, 3.956, 7.367], [7.415, 10.363, 9.403], [2.795, 9.296, 5.713], [9.199, 3.806, 10.802], [5.598, 9.187, 6.293], [2.726, 0.979, 14.621], [0.24, 7.899, 5.846], [4.04, 9.508, 11.133], [7.526, 3.16, 21.384], [2.99, 0.126, 17.494], [9.598, 8.394, 17.842], [5.589, 7.106, 17.645], [7.525, 10.161, 21.384], [3.687, 1.406, 21.881], [10.067, 8.901, 15.942], [1.022, 6.656, 22.976], [7.569, 1.408, 23.341], [10.054, 6.658, 21.582], [10.053, 3.157, 21.584], [7.468, 3.198, 19.309], [2.316, 4.906, 23.352], [1.022, 3.156, 22.976], [0.918, 1.483, 19.621], [0.517, 9.942, 18.165], [8.67, 1.436, 19.745], [7.569, 4.908, 23.339], [6.276, 3.155, 22.971], [2.899, 8.382, 19.62], [8.939, 4.907, 21.868], [2.216, 3.056, 19.179], [4.627, 5.217, 17.642], [7.102, 10.086, 19.316], [-0.124, 1.406, 23.397], [0.446, 7.018, 18.361], [8.901, 2.359, 13.211], [5.129, 1.405, 23.402], [6.966, 3.756, 14.814], [5.565, 9.792, 17.871], [1.022, 10.155, 22.977], [-0.125, 4.907, 23.398], [2.275, 6.659, 21.395], [3.741, 3.218, 17.605], [9.915, 5.147, 17.997], [6.227, 1.593, 18.995], [4.689, 1.244, 17.67], [10.052, 10.156, 21.585], [4.215, 3.142, 14.496], [3.506, 1.385, 19.719], [4.8, 10.156, 21.589], [6.276, 6.655, 22.97], [2.316, 1.409, 23.353], [5.129, 8.405, 23.402], [2.173, 6.491, 19.232], [8.939, 1.406, 21.869], [2.819, 5.954, 17.405], [2.274, 3.16, 21.393], [7.526, 6.66, 21.384], [7.144, 6.725, 19.29], [8.712, 8.458, 19.702], [2.317, 8.408, 23.35], [3.688, 8.406, 21.879], [6.235, 8.372, 19.823], [8.367, 9.983, 15.403], [5.129, 4.906, 23.402], [7.568, 8.407, 23.338], [0.509, 0.236, 13.676], [2.176, 10.289, 19.304], [9.96, 1.389, 18.122], [-0.125, 8.405, 23.398], [4.8, 3.156, 21.589], [0.951, 4.676, 19.23], [6.276, 10.155, 22.971], [8.94, 8.406, 21.868], [8.647, 4.947, 19.762], [5.569, 1.29, 16.022], [8.414, 10.198, 17.742], [4.8, 6.655, 21.587], [3.687, 4.906, 21.88], [2.274, 10.162, 21.394], [6.231, 4.8, 18.894], [4.925, 5.202, 15.712], [0.034, 4.76, 16.169], [3.517, 4.933, 19.711], [3.945, 5.937, 10.93], [3.622, 8.417, 14.088], [2.138, 3.839, 15.814], [8.981, 8.832, 13.726], [8.807, 9.027, 11.897], [4.938, 1.136, 14.017], [0.345, 8.853, 13.69], [3.68, 6.752, 13.486], [2.119, 2.001, 12.207], [8.838, 3.22, 17.778], [9.625, 1.112, 16.047], [0.196, 8.27, 11.915], [9.141, 3.186, 15.122], [1.873, 8.585, 14.624], [6.392, 3.795, 11.564], [1.41, 10.306, 15.993], [8.471, 6.646, 17.719]]}, "run_times": ["melt and quench of 2 cells with the learned potential PET-MAD, 64 runs (164 atoms): 1,965 to 5,488 s each on 4 vCPUs (AMD EPYC, Intel Xeon).", "r²SCAN relaxation, 127 runs (164 atoms): 103 to 983 s each on 16 vCPUs (AMD EPYC, Intel Xeon).", "HSE06 single point, 4 runs (164 atoms): 441 to 606 s each on 16 vCPUs (AMD EPYC)."]}